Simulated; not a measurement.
{"formula": "W3MoSe8", "space_group": "P-6m2", "property": "lattice thermal conductivity", "of": {"temperature_K": 600}, "method": {"name": "the phonons' Boltzmann equation with three-phonon, four-phonon and isotope scattering, and wave-like tunnelling between branches, on forces from r²SCAN+rVV10", "program": "The DFT code, phono3py 4.13 and FourPhonon 1.3, with our own scripts for the force constants", "known_error": "In our test of r²SCAN+rVV10 near 300 K on 14 crystals of layers or chains, and none of molecules, it was typically a factor of 1.4 from the measured value, and mostly too high."}, "notes": ["The conductivity is the ordered model's. Scattering by disorder is left out, so the disordered alloy's may be several times lower, above all where it mixes unlike masses.", "The conductivity is a mean over directions, for the perfect lattice as it is at 0 K, whether or not that survives to this temperature.", "The force constants were fitted to the forces in 90 randomly displaced supercells, with Born charges found by perturbation theory with r²SCAN.", "Across weak bonds the value is the least sure: in three layered crystals, other random supercells moved it by 11 to 24%, and the ratio of the best direction to the worst by up to 37%.", "The strongest bonds set the cubic forces' share, which says little of a loosely held atom.", "The carriers' medians are weighted by the heat that each mode carries, and that of the free path needn't be the product of the other two. These medians follow whichever modes still carry the heat, so more scattering can raise them.", "The carriers' speed along a direction is only its part that way, and the figures that name no direction are of the mean.", "Branches are counted from the lowest at each wavevector.", "The phonons' mesh has 675 wavevectors, and a listed mode's share of the heat is that of all its equivalent wavevectors together. The modes nearest Γ also stand for the longer waves that the mesh misses, so their shares, and those of the lowest frequencies, depend on the mesh.", "The grains' walls are taken to scatter every phonon.", "Wavevectors q are in the reciprocal axes of the conventional cell.", "The values leave out spin–orbit coupling."], "caution": "Some of these results are doubtful; see the notes after them.", "values": {"conductivity_W_per_m_K": 18, "conductivity_by_axis_W_per_m_K": {"a": 26, "b": 26, "c": 0.72}, "isotopically_pure_conductivity_W_per_m_K": 18, "conductivity_in_100_nm_grains_W_per_m_K": 10, "lattice_thermal_diffusivity_mm2_per_s": 9.0, "isochoric_heat_capacity_MJ_per_m3_K": 1.96, "heat_carriers": {"median_free_path_nm": 64, "median_speed_km_per_s": 2.6, "median_lifetime_ps": 22, "percent_of_heat_capacity_that_carries_half_the_heat": 3.7}, "heat_carriers_along_the_best_direction": {"median_speed_km_per_s": 2.2, "median_lifetime_ps": 22, "percent_of_heat_capacity_that_carries_half_the_heat": 2.5}, "heat_carriers_along_the_worst_direction": {"median_speed_km_per_s": 1.3, "median_lifetime_ps": 110, "percent_of_heat_capacity_that_carries_half_the_heat": 0.03}, "frequency_below_which_heat_is_carried_cm-1": {"50%": 70, "90%": 114}, "percent_of_heat_by_frequency_cm-1": {"0 to 40": 19, "40 to 60": 14, "60 to 80": 27, "80 to 100": 20, "100 to 120": 12, "120 to 140": 4, "over 140": 3}, "percent_of_heat_by_branch": {"1": 10, "2": 8, "3": 8, "4": 7, "5": 8, "6": 7, "7 to 36": 53}, "modes_that_carry_the_most_heat": [{"branch": 8, "at": "q = (1/15, 0, 0)", "equivalent_wavevectors": 6, "frequency_cm-1": 37, "speed_km_per_s": 4.5, "lifetime_ps": 64, "percent_of_heat": 2.5}, {"branch": 9, "at": "q = (1/15, 0, 1/3)", "equivalent_wavevectors": 12, "frequency_cm-1": 37, "speed_km_per_s": 3.0, "lifetime_ps": 46, "percent_of_heat": 1.9}, {"branch": 9, "at": "q = (1/15, 1/15, 1/3)", "equivalent_wavevectors": 12, "frequency_cm-1": 61, "speed_km_per_s": 4.0, "lifetime_ps": 39, "percent_of_heat": 1.6}, {"branch": 12, "at": "q = (1/15, 0, 1/3)", "equivalent_wavevectors": 12, "frequency_cm-1": 45, "speed_km_per_s": 4.4, "lifetime_ps": 35, "percent_of_heat": 1.6}, {"branch": 10, "at": "q = (1/15, 0, 1/3)", "equivalent_wavevectors": 12, "frequency_cm-1": 39, "speed_km_per_s": 4.1, "lifetime_ps": 41, "percent_of_heat": 1.5}, {"branch": 9, "at": "q = (2/15, 0, 1/3)", "equivalent_wavevectors": 12, "frequency_cm-1": 70, "speed_km_per_s": 3.9, "lifetime_ps": 41, "percent_of_heat": 1.5}, {"branch": 9, "at": "q = (2/15, 1/15, 1/3)", "equivalent_wavevectors": 24, "frequency_cm-1": 87, "speed_km_per_s": 3.2, "lifetime_ps": 26, "percent_of_heat": 1.3}, {"branch": 10, "at": "q = (1/15, 1/15, 1/3)", "equivalent_wavevectors": 12, "frequency_cm-1": 62, "speed_km_per_s": 3.9, "lifetime_ps": 38, "percent_of_heat": 1.3}], "heat_capacity_weighted_anharmonic_linewidth_percent_of_frequency": 0.52, "cubic_forces_at_classical_thermal_displacements_percent_of_harmonic": 17, "four_phonon_percent_of_heat_carrying_phonons_scattering": 4, "tunnelling_percent_of_conductivity": 0}, "structure": {"cell": {"a": 3.301, "c": 26.271}, "sites": [["W", "1a", 0, 0, 0], ["W", "2h", "1/3", "2/3", 0.2502], ["Mo", "1b", 0, 0, 0.5], ["Se", "2g", 0, 0, 0.1869], ["Se", "2g", 0, 0, 0.3136], ["Se", "2h", "1/3", "2/3", 0.0634], ["Se", "2h", "1/3", "2/3", 0.4369]], "relaxed_in": "r²SCAN+rVV10", "starting_structure": "an ordered model of a disordered alloy, made by putting other elements into a structure from the Materials Project or the Crystallography Open Database and relaxing it with the learned potential PET-OMat"}, "ground_state": {"method": "r²SCAN+rVV10", "program": "dft", "energy_above_hull_meV_per_atom": 1, "magnetic_order": "none"}, "notes_on_the_results": {"notes": ["The conductivity would be 6% higher without four-phonon scattering, and 16% lower in the relaxation-time approximation.", "Our own correction for the longest sound waves, which phono3py's mesh samples poorly, gives 4% of the conductivity.", "In its harmonic spectrum, by frozen waves, a mode at Γ or on the zone's boundary is too soft, beside the calculation's noise, to be sure of its frequency or that it's real.", "The remaining notes are on the crystal's structure and ground state.", "At its size, the gap in r²SCAN+rVV10 is typically 20 to 40% too narrow, by our tests, and can be under half the real one."]}, "run_times": {"this_property": ["Drawing of randomly displaced supercells: 1 s on 4 vCPUs (Intel Xeon).", "r²SCAN+rVV10 single point, 94 runs: from 9 s (36 atoms, 9 k-points) to 36 s (60 atoms, 10 k-points) on 16 vCPUs (AMD EPYC), summing to 33 min.", "r²SCAN DFPT permittivity and Born charges with their ground state (12 atoms, 200 k-points, 200-point k-mesh for the density and further k-points of its own for the field's response): 48 s on 16 vCPUs (AMD EPYC).", "phono3py and FourPhonon, phonon Boltzmann transport with three-phonon scattering and randomly sampled four-phonon processes, after a fit of force constants to given forces (12 atoms, 675 three-phonon q-points): 3.2 min on 16 vCPUs (Intel Xeon).", "Together these used 9.8 vCPU-hours."]}}